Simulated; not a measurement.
{"material": "amorphous B₀.₆Ta₀.₄O₁.₉ on GaN", "family": "amorphous insulators on GaN and silicon carbide", "design": {"channel": "GaN", "host": "B", "guest": "Ta", "share": 0.4, "nitrogen": 0}, "what": "one cell of amorphous B₀.₆Ta₀.₄O₁.₉", "formula": "Ta16B24O76", "method": "Quenched from the melt with the learned potential PET-MAD, which also gave the vibrations, and relaxed with its cell in r²SCAN (our DFT code). The gap with vibrations is from one snapshot, so its difference from the gap at rest is noisy. A gap is at Γ. It passes over one filled level for every 20 anions, and up to as many empty ones that are spread over fewer than ten atoms. The optical permittivity is from r²SCAN in VASP.", "check_against_measurements": {"summary": "Barriers for holes were compared with 18 photoemission values from three groups, mostly of simple oxides on GaN. A change of insulator within one group's values was 0.63 eV off, against 1.03 eV for predicting no change, but among the metal oxides alone it was hardly better than predicting no change. Barriers for electrons failed the same check (1.6 eV off, no better than no change), and oxynitrides, the interface's own dipole and the other properties are unchecked.", "properties": {"barrier for holes": {"bar": "missed, with an error in a change of 0.63 eV, where 0.5 was allowed and predicting no change gives 1.03", "least_change_taken_as_resolved": "0.65 eV"}}, "failed": {"barrier for electrons": "an error in a change of 1.63 eV, against a bar of 0.50 and 1.60 for predicting no change"}}, "known_limit": "Against 12 measured cases on GaN and SiC, ten of this method's conduction edges were within about 0.8 eV, as often high as low. MgO's was about 3 eV too low, and that of an oxide of Al and Ti 1.5 eV too high. So a change in the barrier for electrons between insulators was no better than predicting none.", "caveats": ["By our own rule, a cell is partly crystallised if its cations' strongest Bragg peak is over half a perfect crystal's. Glassy ones have 0.15 to 0.4 of it, and some lie between.", "The hybrid's gaps of these glasses can miss those of real films by about 2 eV either way. Silica's is 9.9 eV against a measured 8.9 (Afanas'ev and Stesmans, 2000), and MgO's barriers on GaN are 2.3 eV for holes and 0.1 for electrons, against a measured 1.2 and 2.8 (Supardan and colleagues, 2019)."], "quench_ps": 14.1, "partly_crystallised": false, "density_g_cm3": 4.094, "optical_permittivity_zz": 2.854, "gap_ev": {"r2scan": 4.243, "hse06": 5.372, "dielectric_dependent_pbe0": 7.115, "dielectric_dependent_pbe0_with_vibrations": 6.559}, "cations": {"B": {"anions_around": 3.042, "median_bond_angstrom": 1.365}, "Ta": {"anions_around": 5.375, "median_bond_angstrom": 1.926}}, "largest_force_left_ev_angstrom": 0.064, "structure_from_learned_potential": {"lattice_angstrom": [[11.985, 0.0, 0.0], [0.0, 11.985, 0.0], [0.0, 0.0, 11.985]], "sites_fractional": [["B", 0.6696, 0.3689, 0.1673], ["O", 0.8797, 0.9522, 0.8223], ["O", 0.0649, 0.927, 0.93], ["O", 0.5392, 0.4011, 0.8911], ["O", 0.092, 0.2602, 0.6638], ["O", 0.8341, 0.3516, 0.8663], ["B", 0.6631, 0.753, 0.1204], ["B", 0.5734, 0.337, 0.9861], ["O", 0.3859, 0.9165, 0.4364], ["Ta", 0.2204, 0.8618, 0.458], ["O", 0.314, 0.694, 0.8078], ["O", 0.9723, 0.7782, 0.0667], ["Ta", 0.4186, 0.46, 0.599], ["Ta", 0.263, 0.6435, 0.2402], ["O", 0.1319, 0.3487, 0.3896], ["O", 0.7307, 0.4935, 0.4379], ["O", 0.5332, 0.0314, 0.1405], ["Ta", 0.1245, 0.4028, 0.7094], ["O", 0.244, 0.9831, 0.5654], ["O", 0.1933, 0.1601, 0.8308], ["B", 0.5583, 0.9268, 0.1818], ["B", 0.9408, 0.3862, 0.8795], ["O", 0.478, 0.2821, 0.0527], ["O", 0.9424, 0.7519, 0.8596], ["B", 0.765, 0.4861, 0.3296], ["B", 0.6596, 0.0313, 0.6773], ["O", 0.2718, 0.7548, 0.3543], ["O", 0.1142, 0.94, 0.3741], ["O", 0.7125, 0.7976, 0.8395], ["O", 0.9945, 0.4396, 0.795], ["O", 0.6369, 0.2386, 0.9441], ["O", 0.4249, 0.6455, 0.2481], ["O", 0.9036, 0.7568, 0.2444], ["O", 0.0851, 0.5407, 0.62], ["Ta", 0.1893, 0.1167, 0.6773], ["Ta", 0.4168, 0.9874, 0.6057], ["O", 0.9668, 0.594, 0.1415], ["O", 0.6408, 0.4015, 0.0647], ["O", 0.8744, 0.845, 0.413], ["B", 0.837, 0.9393, 0.3613], ["B", 0.948, 0.7045, 0.1541], ["O", 0.6052, 0.7209, 0.685], ["Ta", 0.3563, 0.2194, 0.4359], ["O", 0.1953, 0.525, 0.3222], ["O", 0.2389, 0.7947, 0.9638], ["O", 0.611, 0.6761, 0.1851], ["Ta", 0.7454, 0.2236, 0.8367], ["B", 0.6684, 0.3847, 0.6468], ["O", 0.4218, 0.6106, 0.5694], ["O", 0.288, 0.5682, 0.0995], ["B", 0.3787, 0.5508, 0.0343], ["B", 0.5052, 0.6351, 0.1685], ["Ta", 0.8288, 0.8147, 0.9409], ["Ta", 0.1184, 0.8521, 0.0546], ["O", 0.7447, 0.4681, 0.6312], ["B", 0.4578, 0.4732, 0.8656], ["O", 0.4508, 0.1181, 0.5055], ["O", 0.966, 0.4028, 0.1886], ["Ta", 0.4433, 0.6966, 0.7149], ["B", 0.1696, 0.4154, 0.3032], ["B", 0.6182, 0.7533, 0.794], ["O", 0.4827, 0.5867, 0.0681], ["B", 0.9293, 0.7615, 0.3543], ["O", 0.1623, 0.8091, 0.7806], ["O", 0.9042, 0.9951, 0.2851], ["O", 0.3707, 0.4996, 0.9341], ["O", 0.3437, 0.0741, 0.7136], ["O", 0.5142, 0.8939, 0.282], ["O", 0.8645, 0.5307, 0.2989], ["O", 0.3988, 0.8321, 0.6455], ["O", 0.2521, 0.2016, 0.5517], ["O", 0.5607, 0.3934, 0.6099], ["O", 0.9953, 0.3604, 0.9763], ["O", 0.5215, 0.7405, 0.8538], ["O", 0.2277, 0.1812, 0.3378], ["O", 0.8644, 0.1356, 0.9057], ["Ta", 0.5226, 0.187, 0.1642], ["O", 0.6246, 0.8621, 0.1181], ["O", 0.3927, 0.3691, 0.4643], ["Ta", 0.0475, 0.0509, 0.2748], ["Ta", 0.0109, 0.6648, 0.5621], ["O", 0.7089, 0.0847, 0.7618], ["O", 0.6977, 0.4372, 0.2524], ["O", 0.1539, 0.7569, 0.5458], ["O", 0.4558, 0.5222, 0.7577], ["O", 0.8306, 0.9635, 0.0052], ["O", 0.6578, 0.2538, 0.197], ["O", 0.7156, 0.014, 0.5766], ["O", 0.1948, 0.3566, 0.844], ["O", 0.755, 0.73, 0.0569], ["O", 0.4379, 0.2054, 0.2892], ["O", 0.552, 0.9963, 0.6869], ["O", 0.1615, 0.7379, 0.1667], ["O", 0.6977, 0.2903, 0.7], ["B", 0.8609, 0.0239, 0.9124], ["B", 0.9311, 0.5071, 0.2089], ["O", 0.0046, 0.6942, 0.4031], ["O", 0.7351, 0.9821, 0.3835], ["O", 0.0709, 0.0117, 0.6959], ["O", 0.8685, 0.5941, 0.5487], ["B", 0.7816, 0.521, 0.5379], ["O", 0.1822, 0.3709, 0.199], ["B", 0.193, 0.2541, 0.895], ["B", 0.2399, 0.7664, 0.8522], ["Ta", 0.0211, 0.8782, 0.7726], ["B", 0.4897, 0.9103, 0.3901], ["O", 0.2774, 0.425, 0.6527], ["O", 0.0424, 0.1662, 0.3894], ["O", 0.1838, 0.2477, 0.008], ["O", 0.1269, 0.9726, 0.1555], ["B", 0.6745, 0.9731, 0.4802], ["O", 0.9673, 0.7862, 0.6505], ["O", 0.5682, 0.9288, 0.4741], ["Ta", 0.07, 0.3071, 0.104], ["B", 0.1327, 0.2339, 0.3773], ["O", 0.0264, 0.1712, 0.1667]]}, "structure_after_r2scan": {"lattice_angstrom": [[12.564, -0.127, 0.075], [-0.127, 11.52, 0.123], [0.075, 0.123, 12.25]], "sites_fractional": [["B", 0.673, 0.4084, 0.1736], ["O", 0.8875, 0.9462, 0.8066], ["O", 0.0572, 0.9249, 0.9205], ["O", 0.5474, 0.4067, 0.9036], ["O", 0.0968, 0.2543, 0.6672], ["O", 0.8389, 0.364, 0.8403], ["B", 0.6618, 0.7734, 0.1231], ["B", 0.5907, 0.3459, 0.9958], ["O", 0.3884, 0.9013, 0.4484], ["Ta", 0.2183, 0.8717, 0.4415], ["O", 0.3181, 0.6993, 0.8286], ["O", 0.9634, 0.7806, 0.0606], ["Ta", 0.4188, 0.4673, 0.6166], ["Ta", 0.2553, 0.65, 0.2182], ["O", 0.2054, 0.3192, 0.3598], ["O", 0.7389, 0.5099, 0.431], ["O", 0.5564, 0.0525, 0.2066], ["Ta", 0.1329, 0.3991, 0.7136], ["O", 0.2479, 0.9842, 0.5579], ["O", 0.1859, 0.1384, 0.8275], ["B", 0.5774, 0.9366, 0.2233], ["B", 0.9419, 0.3893, 0.8645], ["O", 0.5048, 0.2784, 0.0637], ["O", 0.9349, 0.7396, 0.8591], ["B", 0.7777, 0.5036, 0.3272], ["B", 0.6463, 0.0371, 0.6886], ["O", 0.257, 0.7693, 0.3284], ["O", 0.1021, 0.9408, 0.3686], ["O", 0.7139, 0.7926, 0.8447], ["O", 0.0065, 0.4461, 0.7895], ["O", 0.6616, 0.2553, 0.9546], ["O", 0.4075, 0.678, 0.2121], ["O", 0.9194, 0.7601, 0.2434], ["O", 0.0988, 0.5291, 0.6052], ["Ta", 0.1908, 0.1089, 0.6734], ["Ta", 0.4136, 0.9919, 0.6062], ["O", 0.9473, 0.5894, 0.1345], ["O", 0.6479, 0.4239, 0.0686], ["O", 0.8725, 0.8164, 0.4175], ["B", 0.8307, 0.9192, 0.3833], ["B", 0.9442, 0.7051, 0.1498], ["O", 0.5991, 0.7268, 0.6992], ["Ta", 0.3546, 0.2336, 0.443], ["O", 0.2076, 0.5125, 0.2939], ["O", 0.2324, 0.809, 0.9657], ["O", 0.589, 0.6913, 0.154], ["Ta", 0.7448, 0.2318, 0.8332], ["B", 0.6629, 0.3936, 0.6463], ["O", 0.4188, 0.624, 0.593], ["O", 0.28, 0.5644, 0.0851], ["B", 0.3682, 0.541, 0.0257], ["B", 0.4868, 0.6547, 0.139], ["Ta", 0.8286, 0.8131, 0.9376], ["Ta", 0.1074, 0.8533, 0.045], ["O", 0.7489, 0.4626, 0.6185], ["B", 0.46, 0.4642, 0.8777], ["O", 0.4468, 0.1289, 0.5023], ["O", 0.9497, 0.3893, 0.1748], ["Ta", 0.4448, 0.703, 0.7391], ["B", 0.1878, 0.3979, 0.2742], ["B", 0.6178, 0.7588, 0.8045], ["O", 0.4661, 0.5897, 0.0501], ["B", 0.9372, 0.7497, 0.3525], ["O", 0.1536, 0.783, 0.7915], ["O", 0.8889, 0.9934, 0.3143], ["O", 0.3681, 0.4689, 0.9396], ["O", 0.3377, 0.0772, 0.7091], ["O", 0.5253, 0.8788, 0.3074], ["O", 0.8842, 0.5132, 0.3078], ["O", 0.4005, 0.8407, 0.6689], ["O", 0.2521, 0.2095, 0.5544], ["O", 0.5621, 0.417, 0.6153], ["O", 0.9803, 0.3529, 0.9638], ["O", 0.5253, 0.7551, 0.8667], ["O", 0.2577, 0.1278, 0.3539], ["O", 0.8702, 0.1429, 0.8738], ["Ta", 0.5309, 0.2126, 0.1968], ["O", 0.6474, 0.8871, 0.1543], ["O", 0.3943, 0.3875, 0.4839], ["Ta", 0.0253, 0.0375, 0.2629], ["Ta", 0.0219, 0.6531, 0.5516], ["O", 0.6964, 0.082, 0.7753], ["O", 0.7133, 0.4929, 0.2378], ["O", 0.1567, 0.7596, 0.5283], ["O", 0.4573, 0.5238, 0.7756], ["O", 0.832, 0.9717, 0.9828], ["O", 0.652, 0.2992, 0.2276], ["O", 0.705, 0.0039, 0.5967], ["O", 0.1837, 0.3415, 0.8498], ["O", 0.7512, 0.7489, 0.0633], ["O", 0.4292, 0.2556, 0.2952], ["O", 0.5387, 0.0244, 0.6877], ["O", 0.1433, 0.7253, 0.1486], ["O", 0.6789, 0.2966, 0.7081], ["B", 0.8652, 0.0272, 0.8865], ["B", 0.9268, 0.4968, 0.205], ["O", 0.0142, 0.684, 0.3949], ["O", 0.731, 0.9494, 0.4137], ["O", 0.0796, 0.9931, 0.6886], ["O", 0.8859, 0.5776, 0.5421], ["B", 0.7916, 0.5186, 0.5296], ["O", 0.1543, 0.354, 0.1789], ["B", 0.1749, 0.2313, 0.8938], ["B", 0.2357, 0.7645, 0.8619], ["Ta", 0.0215, 0.8602, 0.771], ["B", 0.4905, 0.8996, 0.4094], ["O", 0.2832, 0.4266, 0.675], ["O", 0.0722, 0.1699, 0.3396], ["O", 0.1489, 0.2173, 0.002], ["O", 0.1106, 0.9695, 0.1503], ["B", 0.6672, 0.959, 0.5035], ["O", 0.9802, 0.7665, 0.6481], ["O", 0.5597, 0.9286, 0.4943], ["Ta", 0.0418, 0.2897, 0.0902], ["B", 0.1762, 0.2008, 0.3489], ["O", 0.9843, 0.1495, 0.1491]]}, "run_times": ["r²SCAN and HSE06 on the channel's crystal in our DFT code (4 atoms): 11 s on 16 vCPUs (Intel Xeon).", "melt, quench and vibrations of the glass with PET-MAD, 6 runs (116 atoms): 1,143 to 2,749 s each on 4 vCPUs (AMD EPYC, Intel Xeon).", "r²SCAN relaxation of the glass in our DFT code, 6 runs (116 atoms): 215 to 746 s each on 16 vCPUs (AMD EPYC, Intel Xeon).", "levels of the glass in our DFT code, once with HSE06 and twice with dielectric-dependent PBE0, 6 runs (116 atoms): 225 to 488 s each on 16 vCPUs (AMD EPYC, Intel Xeon).", "melt and quench of the insulator on the channel with PET-MAD, 10 runs (293 atoms): 819 to 2,374 s each on 16 vCPUs (AMD EPYC, Intel Xeon).", "r²SCAN relaxation of the stack in our DFT code, 10 runs (383 atoms): 414 to 1,333 s each on 16 vCPUs (AMD EPYC, Intel Xeon)."]}